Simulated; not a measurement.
{"formula": "Ag2Mo2O7", "space_group": "P-1", "property": "relaxed structure and ground state", "method": {"name": "PBE", "program": "dft", "in_general": "The crystal is relaxed with density functional theory in a plane-wave PAW code, using PBE, a GGA functional, with spin. DFT starts from a learned potential's guess (PET-MAD or PET-OMat) where that lies near the starting structure, and from the starting structure too where the guess goes far. A few collinear magnetic orders are tried wherever a moment survives, and the relaxation keeps the starting symmetry unless such an order lowers it. All this is at 0 K, for perfectly ordered crystals, without zero-point energy, spin–orbit coupling, a Hubbard U or long-range dispersion forces."}, "structure": {"cell": {"a": 6.067, "b": 7.918, "c": 7.679, "alpha": 116.63, "beta": 93.44, "gamma": 100.42}, "sites": [["Ag", "2i", 0.3777, 0.3103, 0.2973], ["Ag", "2i", 0.1663, 0.7053, 0.5085], ["Mo", "2i", 0.1672, 0.7006, -0.0068], ["Mo", "2i", 0.3604, 0.2732, 0.7701], ["O", "2i", 0.1034, 0.3625, 0.9109], ["O", "2i", 0.0448, 0.6226, 0.7451], ["O", "2i", 0.2663, 0.0339, 0.7174], ["O", "2i", 0.2687, 0.2815, 0.5517], ["O", "2i", 0.3339, 0.7081, 0.2518], ["O", "2i", 0.2318, 0.9483, 0.0936], ["O", "2i", 0.543, 0.3761, 0.0742]], "relaxed_in": "PBE", "starting_structure": "a measured one from the Crystallography Open Database", "before_relaxation": {"space_group": "P-1", "cell": {"a": 6.095, "b": 7.501, "c": 7.681, "alpha": 110.4, "beta": 93.3, "gamma": 113.5}, "sites": [["Ag", "2i", 0.2155, 0.2216, 0.2331], ["Ag", "2i", 0.2273, 0.7375, 0.5378], ["Mo", "2i", 0.2421, 0.7284, 0.0444], ["Mo", "2i", 0.3292, 0.3298, 0.7517], ["O", "2i", 0.0767, 0.3845, 0.8954], ["O", "2i", 0.1474, 0.7607, 0.8422], ["O", "2i", 0.1593, 0.0566, 0.6684], ["O", "2i", 0.2477, 0.4015, 0.5714], ["O", "2i", 0.3591, 0.6328, 0.2653], ["O", "2i", 0.3736, 0.9849, 0.2223], ["O", "2i", 0.4912, 0.3297, 0.03]]}}, "values": {"volume_Å3_per_atom": 14.55, "density_g_per_cm3": 5.39, "formation_energy_eV_per_atom": -1.456, "band_gap_eV": 1.44, "least_direct_gap_eV": 1.51, "magnetic_order": "none"}, "measured": ["The calculation began from the structure of COD 4027813 (Journal of the Chemical Society. Dalton Transactions, Inorganic Chemistry, page 1316, 1976)."], "notes_on_the_results": {"notes": ["Relaxed Ag₂Mo₂O₇: space group P-1, 22 atoms in the primitive cell, 14.55 Å³ per atom, 5.39 g/cm³", "Neighbours: Ag1 has 4 O (2 at 2.19 to 2.24 and 2 at 2.52 to 2.74 Å, the nearest two 170° apart) and 1 Ag at 3.11 Å [AgO₄, with angles of 83 to 170°; 1 more O at 3.20 Å]. Ag2 has 5 O at 2.28 to 2.68 Å and 1 Ag at 3.11 Å. Mo1 has 6 O (5 at 1.71 to 2.15 and 1 at 2.41 Å) [MoO₆ octahedron, uneven bonds, angles 73 to 105°]. Mo2 has 6 O at 1.72 to 2.42 Å [MoO₆ octahedron, uneven bonds, angles 73 to 105°]. O1 has 3 Mo (1 at 1.91, 1 at 2.00 and 1 at 2.41 Å, the nearest two 148° apart). O2 has 1 Mo at 1.78 Å and 3 Ag (1 at 2.31, 1 at 2.48 and 1 at 2.74 Å). O3 and O6 have 1 Mo at 1.71 to 1.72 Å and 1 Ag at 2.30 to 2.52 Å (Mo–O–Ag 153 to 168°). O4 has 1 Mo at 1.77 Å and 2 Ag at 2.19 and 2.68 Å. O5 has 2 Mo at 1.86 and 2.15 Å and 1 Ag at 2.28 Å. O7 has 3 Mo (1 at 1.99, 1 at 2.24 and 1 at 2.42 Å) and 1 Ag at 2.24 Å. The shortest Mo–Mo distance is 3.22 Å and Ag–Mo 3.64 Å.", "DFT ends in this structure both from the starting structure and from a learned potential's guess.", "Formation energy: −1.456 eV per atom, from fcc Ag (space group Fm-3m), bcc Mo (space group Im-3m) and O₂ molecules.", "Magnetism: no moments survive from a start with parallel spins.", "Band gap (PBE): 1.44 eV, indirect, from a point near k = (0.31, 0.26, −0.27) to the zone-boundary point k = (0.5, 0, −0.5). The least direct gap is 1.51 eV, at a point near k = (0.34, 0.28, 0.25). Here k is in the reciprocal axes of the conventional cell."]}, "run_times": {"this_calculation": ["The learned potential PET-MAD, first guess at the structure, which DFT may not use (22 atoms): 15 s on 4 vCPUs (AMD EPYC).", "PBE single point, 2 runs (22 atoms, 36 k-points, spin-polarised): 21 to 25 s each on 4 vCPUs (AMD EPYC).", "PBE single point (22 atoms, 120 k-points): 15 s on 16 vCPUs (Intel Xeon).", "PBE relaxation, 4 runs (22 atoms): from 5 s (36 k-points, 2 steps) to 22 s (36 k-points, 16 steps) on 16 vCPUs, summing to 54 s.", "PBE single point with band energies, 3 runs (22 atoms, 36 k-points): from 6 s (bands at 45 k-points) to 27 s (bands at 77 k-points) on 16 vCPUs, summing to 49 s.", "Together these used 36 vCPU-minutes."]}}